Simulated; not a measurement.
{"formula": "BaSr2O3", "space_group": "P-3m1", "property": "point defect", "of": {"defect": "Li on Sr's site"}, "method": {"name": "r²SCAN supercell at one k-point, searched from several starting structures in PBEsol, corrected for its size, and set against HSE06's band edges", "program": "VASP 6.6.1, with our DFT code for the band edges and the permittivity, and pydefect 0.10.1 for the correction", "known_error": "Twenty-four acceptors' levels were 0.26 eV from measured ones on average, and mostly too deep, and localised holes were up to 0.8 eV too deep; formation energies were 0.5 eV off for Schottky and Frenkel pairs, nearly all in halides, and a like calculation of neutral oxygen vacancies was 0.8 eV off."}, "notes": ["Charges from +3 to −1 were calculated, in a supercell of 54 atoms whose images lie 11.2 Å apart. There, at one mean-value k-point, away from Γ, VASP relaxed 16 defect structures with PBEsol, and then, with r²SCAN, the best at each charge that the defect held. A relaxation stops, often at its first step in the second functional, once it is predicted to gain under 4 meV more in the first or 8 meV in the second, and that gain is counted. One that runs out of steps may have up to 50 meV left. The size correction (after Kumagai and Oba) uses a static permittivity of 23 to 25 by axis.", "This Li has no valence electron left to give once the defect's charge is −1, so at +1 the further holes are on the host's atoms. Only the nearest neighbours are listed, so longer bonds may be left out. HSE06 often makes so wide a gap too narrow, by a few tenths of an eV or, in the widest, by over 2 eV, so levels may lie further from one edge or both than is given, and one just inside the true gap may be missed. The edges' error also passes into the formation energies of charged states, and of those with a shallow or localised carrier.", "The remaining notes are on the crystal's structure and ground state.", "The gap in r²SCAN is typically 20 to 30% too narrow, by our tests."], "caution": "Some of these results are doubtful; see the notes after them.", "structure": {"cell": {"a": 3.731, "c": 9.195}, "sites": [["Ba", "1a", 0, 0, 0], ["Sr", "2d", "1/3", "2/3", 0.3404], ["O", "1b", 0, 0, 0.5], ["O", "2d", "1/3", "2/3", 0.8189]], "relaxed_in": "r²SCAN", "starting_structure": "a calculated one from the Open Quantum Materials Database"}, "values": {"host_band_gap_eV": 4.16, "stable_charges": [1, 0, -1], "further_charges_may_be_stable": true, "transition_levels": [{"charges": "+1/0", "above_valence_band_eV": null, "below_conduction_band_eV": null}, {"charges": "0/-1", "above_valence_band_eV": 1.0, "below_conduction_band_eV": 3.16, "kind": "hole localised at the defect"}], "formation_energy_with_fermi_level_at_valence_band_top_eV": {"+1": 1.48, "0": 1.85, "-1": 2.85}, "formation_energy_with_fermi_level_in_mid_gap_eV": 0.77, "growth_for_these_energies": {"favours_the_defect": "most", "chemical_potentials_from_elements_at_0_K_eV": {"Li": -2.42, "Sr": -4.85}, "in_equilibrium_with": ["the phases into which the crystal would decompose, in its place", "O₂ gas at 1000 K and 1 bar", "solid SrO from the Materials Project", "solid Li₂O from the Materials Project"]}, "unpaired_electrons": {"+1": 0, "0": 1, "-1": 0}, "capture_of_a_carrier": {"charge_before": 0, "captures": "electron", "zero_phonon_line_eV": 3.16, "relaxation_energy_eV": 0.91, "mean_phonon_energy_meV": 39, "huang_rhys_factor": 23.3, "classical_barrier_to_nonradiative_capture_eV": 1.4, "emission_peak_if_radiative_eV": 2.25, "emission_width_at_300_K_eV": 0.55}}, "ground_state": {"method": "r²SCAN", "program": "our DFT code", "energy_above_hull_meV_per_atom": 20, "magnetic_order": "none"}, "notes_on_the_results": {"notes": ["Aligned by the mean electrostatic potential, HSE06's valence-band top lies 0.74 eV below r²SCAN's, and its conduction-band bottom 0.32 eV above r²SCAN's, whose gap is 3.09 eV with the supercell's settings. Unless it is said below, a deep level stays put while those edges move, so its depth changes by that edge's shift.", "The level (+1/0) isn't settled, since if the localised hole comes out too deep, it comes out too near the valence band. The crossing (+1/−1) doesn't depend on that, and lies 0.69 eV above the valence-band top. At the level (0/−1) the hole is localised on a single O (one with 5 Sr neighbours). Its energy is taken from the orbital that it empties, in the distorted cell with that orbital filled, since r²SCAN would spread it out, and moves with the valence-band top from r²SCAN to HSE06.", "At a charge of −1, it has 3 O at 2.12 to 2.26 Å, where Sr had 6 O at 2.61 Å (of which 3 O are now 3.28 to 3.34 Å away), and lies 0.7 Å off the site. At a charge of +1, it has 4 O at 1.99 to 2.75 Å, where Sr had 6 O at 2.61 Å (of which 2 O are now 3.01 to 3.14 Å away), and lies 0.6 Å off the site, and one O atom has moved 2.5 Å off its site, and two O have formed a bond of 1.51 Å. At a charge of 0 the defect has the localised hole. 80% of its orbital is on one O. The O's 5 bonds to Sr, of 2.46 to 2.55 Å, lengthen by between 0.06 and 0.12 Å.", "These energies put the crystal 20 meV per atom above its competing phases of other formulas, which is within the functional's error, so it is taken as level with them, which narrows the chemical potentials' range or fixes them.", "At a charge of 0 the defect can capture an electron from the conduction-band bottom, which frees 3.16 eV. The atoms then move, by 2.4 amu^½ Å in mass-weighted distance, and give 0.91 eV to phonons, so the emission peaks at 2.25 eV. Of that relaxation, 0.44 eV is the correction for the cell's size, mostly for the ions' polarisation beyond it. The motion and its forces are only those within the cell. By the forces that set off that motion, the phonons' mean energy is 39 meV, and so the Huang–Rhys factor is 23. That makes the band 0.44 eV wide at half its height in the cold, and 0.55 eV at 300 K. The two states' parabolas cross 1.4 eV up, which is the classical barrier to capture without light. Any error in HSE06's gap passes into these energies. Stiff modes rule the phonons' mean energy, so the Huang–Rhys factor is a lower bound. In our tests in GaN, this method's emission peaks were 0.15 to 0.9 eV too low.", "These further numbers aren't settled. A state at a charge of +2 isn't counted, since this method can't put a further, loosely held hole on the same footing as the trapped first one. If it is counted, then by r²SCAN's own states, at +3, +2, +1, 0 and −1, without the trapped one, (+2/+1) lies 0.68 eV above the valence-band top.", "By this method a hole also traps itself in the perfect crystal, by 0.47 eV, so no more than the rest of its depth binds it to the defect.", "These numbers aren't settled, and are only for information. Counted from the valence-band top, the runs put the level (+1/0) at 0.38 eV.", "O₂ is taken as no richer than at 1000 K and 1 bar, and all else is at 0 K. With the Fermi level less than 1.30 eV below the conduction-band bottom its energy is below zero, so it would form until it had pushed the Fermi level back."]}, "run_times": {"this_property": ["Our DFT code, r²SCAN single point (6 atoms, 72 k-points): 3 s on 4 vCPUs (Intel Xeon 6975P-C).", "Our DFT code, HSE06 single point with band energies (6 atoms, 50 k-points, bands at 1 k-point): 14 s on 16 vCPUs (AMD EPYC).", "Our DFT code, r²SCAN single point with band energies (6 atoms, 243 k-points, bands at 4 k-points): 5 s on 4 vCPUs (Intel Xeon 6975P-C).", "Our DFT code, r²SCAN DFPT Γ-point phonons, permittivity and Born charges with their ground state (6 atoms, 72 k-points, further k-points of its own for the field's response): 23 s on 4 vCPUs (Intel Xeon Platinum 8488C).", "pydefect, finite-size charge corrections, 26 runs: 2 to 4 s each on 4 vCPUs (AMD EPYC), summing to 64 s.", "Its runs, timed or not, include those on the perfect crystal, and any on an element, but not those behind its hull of competing phases."]}}